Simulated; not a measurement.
{"formula": "CdGa4As4S", "space_group": "R3m", "property": "Pockels effect", "method": {"name": "r²SCAN perturbation theory for χ⁽²⁾, the Raman tensors, the Born charges and the vibrations at Γ, in a clamped cell at 0 K and at low optical frequency", "program": "The DFT code, with our own scripts for combining those by Veithen, Gonze and Ghosez's formula", "known_error": "In our tests on three crystals whose gaps in r²SCAN are under 1.5 eV, CdSe's r was 0.9 times the measured one, GaAs's 1.4 times, and CuCl's had the wrong sign."}, "notes": ["r is in Voigt's notation, with x along a and z along c. Symmetry gives the entries that aren't listed, and all change sign in the inverted crystal.", "Each largest value is over all polarisations of the light and directions of the field. The field's sense, which isn't given, is the one that makes r positive, and its parts' signs follow that.", "A field E changes the refractive index n by −n³rE/2."], "values": {"largest_r_pm_per_V": 3.21, "largest_n3r_pm_per_V": 109, "largest_n3r_over_the_permittivity_along_the_field_pm_per_V": 8.39, "of_the_largest_r": {"light_polarised": "at θ = 69° from z and φ = −30° from x", "field": "at θ = 71° from z and φ = −30° from x", "electrons_part_pm_per_V": 4.24, "ions_part_pm_per_V": -1.03, "clamped_permittivity_along_the_field": 12.9, "vibrations_that_give_most": [{"frequency_cm-1": 265, "part_pm_per_V": -0.81, "kinetic_energy": "51% on Ga and 48% on As"}, {"frequency_cm-1": 261, "part_pm_per_V": -0.21, "kinetic_energy": "50% on Ga and 49% on As"}]}, "r_pm_per_V": {"r33": -2.86, "r22": 2.15, "r51": 1.72, "r13": 1.64}, "electrons_parts_pm_per_V": {"r33": -3.99, "r22": 3.07, "r51": 2.09, "r13": 1.96}, "ions_parts_pm_per_V": {"r33": 1.14, "r22": -0.92, "r51": -0.37, "r13": -0.32}, "refractive_indices_for_light_polarised": {"across c": 3.248, "along c": 3.148}}, "structure": {"cell": {"a": 4.02, "c": 49.762}, "sites": [["Cd", "3a", 0, 0, 0], ["Ga", "3a", 0, 0, 0.1997], ["Ga", "3a", 0, 0, 0.4016], ["Ga", "3a", 0, 0, 0.5984], ["Ga", "3a", 0, 0, 0.8006], ["As", "3a", 0, 0, 0.0521], ["As", "3a", 0, 0, 0.2492], ["As", "3a", 0, 0, 0.4512], ["As", "3a", 0, 0, 0.8502], ["S", "3a", 0, 0, 0.6447]], "relaxed_in": "r²SCAN", "starting_structure": "a calculated one from the Materials Project"}, "ground_state": {"method": "r²SCAN", "program": "dft", "energy_above_hull_meV_per_atom": 7, "magnetic_order": "none"}, "notes_on_the_results": {"notes": ["The electrons' response keeps r²SCAN's own gap, which is about 0.9 eV on its k-mesh, though a mesh can miss the band edges. The cell is clamped, as above its acoustic resonances, so the part that a piezoelectric strain adds is left out.", "The product n³r is largest for about the same light and field as r.", "The ratio of n³r to the clamped permittivity along the field is largest for about the same light and field as r.", "The remaining notes are on the crystal's structure and ground state.", "At its size, the gap in r²SCAN is typically 20 to 40% too narrow, by our tests, and can be under half the real one."]}, "run_times": {"this_property": ["r²SCAN DFPT Raman tensors and χ⁽²⁾ with their ground state (10 atoms, 49 k-points, 1,323-point k-mesh for the density and further k-points of its own for the field's response): 14 min on 16 vCPUs (AMD EPYC).", "r²SCAN DFPT Γ-point phonons, permittivity and Born charges with their ground state (10 atoms, 121 k-points, 484-point k-mesh for the density and further k-points of its own for the field's response): 3.7 min on 16 vCPUs (AMD EPYC).", "Together these used 4.9 vCPU-hours."]}}